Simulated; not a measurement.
{"formula": "BiNbO4", "space_group": "C2/c", "property": "band gap", "method": {"name": "HSE06, without phonons or spin–orbit coupling, but for the values that name the coupling", "program": "dft", "known_error": "In our tests on 25 oxides of early transition metals to which it gave 2 to 4 eV, HSE06 missed the measured gap, mostly an edge of absorption, by 0.4 eV on average, and was usually too wide."}, "notes": ["HSE06's band edges were sought on its k-mesh, at points where the ground state's bands lie at or near their edges, and where its own levels pointed to a narrower gap. So a place that symmetry doesn't fix is usually taken from those bands, and is only rough.", "The change that spin–orbit coupling makes to the gap is from HSE06 made self-consistent with it.", "Coordinates of k are in the reciprocal axes of the conventional cell."], "caution": "The crystal's structure or ground state is in some doubt; see the notes after the results.", "values": {"band_gap_eV": 3.71, "gap_type": "indirect", "valence_top_at": "near k = (0.66, 0, −0.43)", "conduction_bottom_at": "near k = (0.47, 0.03, −0.48)", "least_direct_gap_eV": 3.81, "least_direct_gap_at": "near k = (0.61, 0, −0.46)", "band_gap_with_spin_orbit_eV": 3.42, "least_direct_gap_with_spin_orbit_eV": 3.49}, "measured": ["Measured on BiNbO4 (phase not stated): band gap 3.5 eV.", "Measured on BiNbO4 (phase not stated): band gap 2.6 eV.", "Measured on BiNbO4 (P-1): band gap 3.36 eV (powder, diffuse reflectance).", "Measured on NbBiO4 (P-1): optical gap 3.36 eV (at an unstated temperature, by diffuse reflectance, on a polycrystal).", "Measured on NbBiO4 (Pnna): optical gap 3.08 eV (at an unstated temperature, by diffuse reflectance, on a polycrystal)."], "structure": {"cell": {"a": 7.176, "b": 11.265, "c": 5.112, "beta": 130.09}, "sites": [["Bi", "4e", 0, 0.134, 0.25], ["Nb", "4e", 0, 0.6002, 0.25], ["O", "8f", 0.1527, 0.2927, 0.6609], ["O", "8f", 0.2323, 0.4678, 0.1996]], "relaxed_in": "r²SCAN", "starting_structure": "a calculated one from the Alexandria database"}, "ground_state": {"method": "r²SCAN", "program": "dft", "energy_above_hull_meV_per_atom": 18, "band_gap_eV": 2.94, "band_gap_with_spin_orbit_eV": 2.7, "magnetic_order": "none"}, "notes_on_the_results": {"notes": ["At their nearest, the two edges' k-points lie 0.28 Å⁻¹ apart.", "The remaining notes are on the crystal's structure and ground state.", "The crystal lies 18 meV per atom above another structure of this formula, a measured one (COD 1532718) in space group Pnna."]}, "run_times": {"this_property": ["HSE06 single point with band energies, 2 runs (12 atoms): 18 s (60 k-points, bands at 8 k-points) and 20 s (36 k-points, bands at 5 k-points) on 16 vCPUs (AMD EPYC).", "HSE06+SOC single point with band energies (12 atoms, 36 k-points, bands at 5 k-points): 1.8 min on 16 vCPUs (AMD EPYC).", "Together these used 39 vCPU-minutes."]}}